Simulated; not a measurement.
{"formula": "LaFeP2", "space_group": "P4/nmm", "property": "Bader charges", "method": {"name": "r²SCAN, with Bader's analysis of the density", "program": "our DFT code", "known_error": "In our tests on over 100 crystals, our DFT code's and VASP's mean charges of an element differed by 0.01 e in the median, and by about 0.3 e at most, in perchlorates, where our DFT code's match a calculation with all the electrons."}, "notes": ["Sites are numbered by element in the order of the structure's list, and are given only where an element's atoms differ by 0.05 e or more.", "A Bader charge is not an oxidation state: in a salt it's usually smaller, and in an alloy it also counts how the atoms share the space.", "Our own script averages the atoms' charges, and gives any maximum of the density on a bond between two like atoms of a non-metal or metalloid to those atoms.", "Electrons between the atoms, as in an electride, count as an atom's unless the density has a maximum there.", "The remaining notes are on the crystal's structure and ground state.", "r²SCAN puts the magnetic metals Cr, Fe and Co too low in energy beside many of their compounds, so one that has been made can seem unstable, most of all where that element is among its competing phases.", "In square sheets of Fe in tetrahedra, r²SCAN gives moments that are too large, and often a gap. Real crystals with such sheets are mostly metals, with smaller moments or, as in FeSe and LiFeAs, no magnetic order.", "r²SCAN can give a metal moments that are too large, or that the real one lacks, and can choose the wrong order."], "caution": "The crystal's structure or ground state is in some doubt; see the notes after the results.", "values": {"mean_charges_e": {"La": 1.55, "Fe": 0.43, "P": -0.99}, "charges_of_unlike_sites_e": {"P1": -0.7, "P2": -1.28}, "mean_basin_volumes_Å3": {"La": 20.9, "Fe": 11.5, "P": 21.4}}, "structure": {"origin_choice": 2, "cell": {"a": 3.805, "c": 10.401}, "sites": [["La", "2c", 0.25, 0.25, 0.2733], ["Fe", "2a", 0.75, 0.25, 0], ["P", "2b", 0.75, 0.25, 0.5], ["P", "2c", 0.25, 0.25, 0.874]], "relaxed_in": "r²SCAN", "starting_structure": "a guess, made by putting other elements into a known structure and scaling its cell"}, "ground_state": {"method": "r²SCAN", "program": "our DFT code", "energy_above_hull_meV_per_atom": 159, "magnetic_order": "antiferromagnetic"}, "notes_on_the_results": {"notes": ["The remaining notes are on the crystal's structure and ground state.", "The crystal's relaxation moved far from the starting structure.", "In its magnetic order, a distortion strains the crystal by up to 1.0%, which is averaged out in the structure that is given."]}, "run_times": {"this_property": ["Our DFT code, r²SCAN single point with Bader charges (16 atoms, 320 k-points, spin-polarised): 39 s on 16 vCPUs (AMD EPYC)."]}}